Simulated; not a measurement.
{"reaction": "Pb(OH)3 → Pb(OH)2 + OH", "what": "Loss of OH from trihydroxolead as a radical, in the gas", "ligands": {"OH": "hydroxo"}, "about": "Each species is calculated as one uncharged molecule in vacuum, in its lowest form found, whatever its form in a real solid, liquid or vapour. Molecules are chosen to fill series, and some have never been made.", "series": ["Loss of OH from M(OH)3 as a radical, in the gas", "Loss of X from PbX3 as a radical, in the gas", "Loss of OH from Pb(OH)ₙ as a radical, in the gas"], "method": {"program": "The DFT code, in Gaussian basis sets, with all electrons and scalar relativity (X2C).", "structures": "Shapes, conformers and spins were searched with the learned potential OrbMol-v2. The lowest few of each spin were then relaxed in PBE0-D3(BJ), which also gave the harmonic vibrations. That used x2c-TZVPPall on C and H, and the energies' basis on other atoms.", "energies": "Single points on those structures, each with a search for lower electronic states, in x2c-TZVPPall (quadruple zeta from K on) with added diffuse functions, and with no counterpoise correction. Open shells are unrestricted, and so is a singlet where that lowers it. Each species has the spin that is lowest in ωB97M-V, which is the main method. ωB97M(2) is a double hybrid.", "CCSD(T)": "On restricted Hartree–Fock orbitals, in x2c-TZVPPall, plus MP2's change on going to x2c-QZVPPall with added diffuse functions. Hf to Hg instead have cc-pwCVTZ-PP and cc-pwCVQZ-PP, with core potentials. The valence is correlated, with any shells just under it, and the rest is frozen. It isn't extrapolated to a complete basis.", "thermal_terms": "An ideal gas at 1 bar, of rigid rotors with PBE0-D3(BJ)'s unscaled harmonic vibrations. The entropy of modes under about 100 cm⁻¹ is damped by Grimme's formula. Only one conformer counts, so entropies and free energies of floppy molecules are rough. All the methods share these terms, and the spin–orbit shift.", "charges_and_bond_orders": "Intrinsic charges and spin populations come from the DFT code's own form of intrinsic atomic orbitals, and bond orders are Wiberg–Mayer indices in similar orbitals.", "spin_orbit_coupling": "Its shift is that of self-consistent two-component PBE0, in a triple-zeta basis with spin–orbit core potentials on heavy atoms. A light degenerate radical has its first-order lowering instead, and a free F, Cl or Br atom has its hydride's shift plus that lowering (an atom's from the DFT code's built-in PBE atom)."}, "check_against_measurements": "This reaction counts as unchecked, as the check had too few cases like it. On 36 measured main-group bond enthalpies (nearly all to H, halogens or alkyls, and none of them to Ga or In), ωB97M-V is off by a mean of 10 kJ/mol (3.1%), and passes the marks that were set beforehand.", "check_of_the_search": "Of 139 random reactions that were searched again, with 2.5 times the effort and other random starts, 0 of 263 species and 2 of 32 saddles came out over 4 kJ/mol lower. The largest fall in a barrier was 41 kJ/mol (13%). The reaction enthalpies moved by a mean of 0.1 kJ/mol (0.04%). That leaves out 1 whose repeat hadn't ended.", "products_less_reactants": {"enthalpy_at_298_K_kJ_per_mol": {"ωB97M-V": 86.9, "PBE0-D3(BJ)": 93.3, "r²SCAN-D4": 107.4, "ωB97M(2)": 86.6, "CCSD(T)": 77.7}, "agreement": "The 5 values agree on its sign. They span 30 kJ/mol, or 34% of ωB97M-V's.", "its_parts_kJ_per_mol": {"ωB97M-V electronic energy": 96.0, "spin–orbit shift": -2.6, "PBE0-D3(BJ) zero-point energy": -7.9, "heating to 298 K": 1.4}, "PBE0-D3(BJ)_entropy_at_298_K_J_per_mol_K": 122, "ωB97M-V_Gibbs_energy_at_1_bar_kJ_per_mol": {"298 K": 50, "500 K": 24, "700 K": -2}, "D3(BJ)_dispersion's_part_of_PBE0's_value_kJ_per_mol": 3.1}, "the_broken_bond_in_PBE0-D3(BJ)": {"ligand": "OH", "distances_Å": {"Pb–O": 2.096}, "bond_order": 0.76, "relaxed_force_constant_N_per_m": 187, "ligand's_intrinsic_charge_e": -0.42, "ligand's_Bader_charge_e": -0.52, "electronic_energy_to_part_the_unrelaxed_fragments_kJ_per_mol": 124, "their_relaxation_afterwards_kJ_per_mol": {"the rest": -22, "the ligand": 0}}, "ceilings_on_the_rate": {"method": "A rough ceiling, as no path was searched: the equilibrium constant, times the rate at which the two products would rejoin if every collision of hard spheres 5 Å across did so, and at most kT/h. A barrier to rejoining, a change of spin or the need to line up makes the real rate lower, perhaps by powers of ten. It's the forward rate alone, in the high-pressure limit, so a small molecule at a reactor's pressure can be far slower, and a surface far faster. The rates aren't checked against measurements, and an error of 10 kJ/mol changes one 8-fold at 300 °C. The methods share their entropies, whose error can be tenfold too, and isn't in the spread.", "200 °C": {"log10_of_the_rate_per_s": {"ωB97M-V": 6.9, "PBE0-D3(BJ)": 6.2, "r²SCAN-D4": 4.7, "ωB97M(2)": 7.0, "CCSD(T)": 7.9}, "spread_across_methods_in_powers_of_ten": 3.3, "in_ωB97M-V": {"set_by": "the products' parting", "ΔH_kJ_per_mol": 86, "log10_of_the_prefactor_of_exp(−ΔH/RT)_per_s": 16.4}}, "300 °C": {"log10_of_the_rate_per_s": {"ωB97M-V": 8.6, "PBE0-D3(BJ)": 8.0, "r²SCAN-D4": 6.7, "ωB97M(2)": 8.6, "CCSD(T)": 9.4}, "spread_across_methods_in_powers_of_ten": 2.7, "in_ωB97M-V": {"set_by": "the products' parting", "ΔH_kJ_per_mol": 85, "log10_of_the_prefactor_of_exp(−ΔH/RT)_per_s": 16.3}}, "400 °C": {"log10_of_the_rate_per_s": {"ωB97M-V": 9.8, "PBE0-D3(BJ)": 9.3, "r²SCAN-D4": 8.2, "ωB97M(2)": 9.8, "CCSD(T)": 10.5}, "spread_across_methods_in_powers_of_ten": 2.3, "in_ωB97M-V": {"set_by": "the products' parting", "ΔH_kJ_per_mol": 84, "log10_of_the_prefactor_of_exp(−ΔH/RT)_per_s": 16.3}}}, "species": [{"species": "Pb(OH)3", "name": "trihydroxolead", "formula": "H3O3Pb", "spin": "doublet", "⟨S²⟩_in_ωB97M-V": 0.766, "starts_relaxed": {"by the learned potential": 32, "by DFT, until clearly higher": 5}, "in_PBE0-D3(BJ)": {"bonds_to_the_centre": [{"ligand": "OH", "count": 3, "distances_Å": {"Pb–O": 2.096}, "bond_order": 0.76, "relaxed_force_constant_N_per_m": 187, "ligand's_intrinsic_charge_e": -0.42}], "angles_degrees": {"O–Pb–O": [106]}, "centre's_charge_e": {"intrinsic": 1.26, "Bader": 1.56}, "centre's_intrinsic_spin_population": 0.33, "dipole_moment_D": 2.07, "highest_filled_level_eV": -7.47, "orbital_gap_eV": 2.76, "zero_point_energy_kJ_per_mol": 97.7, "entropy_at_298_K_J_per_mol_K": 369, "strongest_harmonic_infrared_bands_[cm⁻¹,km/mol]": [[174, 200], [215, 41], [485, 139], [818, 126], [3854, 281]], "atoms_Å": "Pb 0.000 0.000 0.000; O 0.622 -1.011 1.728; H 0.112 -0.713 2.488; O 1.703 0.151 -1.212; H 2.238 -0.645 -1.133; O -0.434 1.958 0.610; H -0.242 2.576 -0.103"}}, {"species": "Pb(OH)2", "name": "dihydroxolead", "formula": "H2O2Pb", "spin": "singlet", "spins_tried": ["singlet", "triplet"], "starts_relaxed": {"by the learned potential": 38, "by DFT, until clearly higher": 8}, "in_PBE0-D3(BJ)": {"bonds_to_the_centre": [{"ligand": "OH", "count": 1, "distances_Å": {"Pb–O": 2.091}, "bond_order": 0.83, "relaxed_force_constant_N_per_m": 248, "ligand's_intrinsic_charge_e": -0.51}, {"ligand": "OH", "count": 1, "distances_Å": {"Pb–O": 2.069}, "bond_order": 0.88, "relaxed_force_constant_N_per_m": 268, "ligand's_intrinsic_charge_e": -0.49}], "angles_degrees": {"O–Pb–O": [91]}, "centre's_charge_e": {"intrinsic": 1.0, "Bader": 1.24}, "dipole_moment_D": 3.48, "highest_filled_level_eV": -7.71, "orbital_gap_eV": 5.63, "zero_point_energy_kJ_per_mol": 67.2, "entropy_at_298_K_J_per_mol_K": 308, "strongest_harmonic_infrared_bands_[cm⁻¹,km/mol]": [[324, 120], [434, 68], [522, 126], [555, 94], [707, 60]], "atoms_Å": "Pb 0.000 0.000 0.000; O 0.757 -1.946 -0.110; H 0.219 -2.578 -0.591; O 1.640 0.601 1.108; H 2.242 -0.137 1.236"}}, {"species": "OH", "name": "hydroxyl radical", "formula": "HO", "smiles": "[OH]", "spin": "doublet", "⟨S²⟩_in_ωB97M-V": 0.753}], "run_times": ["search over shapes, conformers and spins, with the learned potential OrbMol-v2, 3 runs (2 to 7 atoms): 14 to 48 s each on 4 vCPUs (AMD EPYC, Intel Xeon).", "PBE0-D3(BJ) relaxations and vibrations, in the DFT code, 3 runs (2 to 7 atoms): 5 to 841 s each on 4 vCPUs (AMD EPYC).", "single points in four functionals, with PBE0's charges and bond orders, in the DFT code, 3 runs (2 to 7 atoms): 8 to 82 s each on 4 vCPUs (AMD EPYC).", "PBE0 single points without and with spin–orbit coupling, in the DFT code, 3 runs (2 to 7 atoms): 4 to 44 s each on 4 vCPUs (AMD EPYC).", "CCSD(T) in a triple-zeta basis, and MP2 in a quadruple-zeta one, in the DFT code, 2 runs (5 to 7 atoms): 25 to 163 s each on 8 vCPUs (AMD EPYC).", "CCSD(T) in a triple-zeta basis, and MP2 in a quadruple-zeta one, in the DFT code (2 atoms): 3 s on 4 vCPUs (AMD EPYC).", "PBE0-D3(BJ) single points of the two unrelaxed fragments, in the DFT code (5 atoms): 7 s on 4 vCPUs (AMD EPYC)."]}